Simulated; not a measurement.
{"formula": "Y6Te3SeS2", "space_group": "C2/m", "property": "band gap", "method": {"name": "HSE06, without phonons or spin–orbit coupling, but for the values that name the coupling", "program": "dft", "known_error": "In our tests HSE06 closed several narrow gaps, of up to 0.3 eV, and an optical one of 0.75 eV. A zero can also be false where the real crystal has a lower symmetry."}, "notes": ["The calculation keeps the crystal's symmetry, so it could miss a gap that needs orbitals or charges to order, or atoms to pair."], "values": {"band_gap_eV": 0.0, "band_gap_with_spin_orbit_eV": 0.0}, "structure": {"cell": {"a": 7.11, "b": 12.335, "c": 7.311, "beta": 108.93}, "sites": [["Y", "4i", 0.2216, 0, 0.7042], ["Y", "8j", 0.2423, 0.3272, 0.7076], ["Te", "2a", 0, 0, 0], ["Te", "4g", 0, 0.3372, 0], ["Se", "2d", 0, 0.5, 0.5], ["S", "4h", 0, 0.1675, 0.5]], "relaxed_in": "r²SCAN+rVV10", "starting_structure": "a calculated one from the Alexandria database"}, "ground_state": {"method": "r²SCAN+rVV10", "program": "dft", "energy_above_hull_meV_per_atom": 38, "band_gap_eV": 0.0, "band_gap_with_spin_orbit_eV": 0.0, "magnetic_order": "none"}, "notes_on_the_results": {"notes": ["When HSE06 is made self-consistent with spin–orbit coupling, there is still no gap."]}, "run_times": {"this_property": ["HSE06 single point with band energies (12 atoms, 4×4×4 k-mesh, bands at 6 k-points): 38 s on 16 vCPUs (AMD EPYC).", "r²SCAN+SOC single point with band energies (12 atoms, 100 k-points, with a search for the band edges over many further k-points): 33 s on 16 vCPUs (AMD EPYC).", "HSE06+SOC single point with band energies (12 atoms, 4×4×4 k-mesh, bands at 1 k-point): 3.1 min on 32 vCPUs (AMD EPYC).", "r²SCAN single point (12 atoms, 36 k-points): 12 s on 4 vCPUs (AMD EPYC).", "r²SCAN single point (12 atoms, 288 k-points): 13 s on 16 vCPUs (AMD EPYC).", "r²SCAN single point with band energies (12 atoms, 160 k-points, bands at 227 k-points): 21 s on 16 vCPUs (AMD EPYC).", "Together these used 2.2 vCPU-hours."]}}